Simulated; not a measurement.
{"formula": "ScZrN", "space_group": "P3m1", "property": "magnetic moments under pressure", "method": {"name": "r²SCAN, from cells of slightly less and more volume with the shape and atoms relaxed, at 0 K", "program": "dft", "known_error": "In our tests of r²SCAN on three strongly magnetic metals, the net moment's fall with pressure was within 12% of the measured one in two of them, but three times too small in YFe₂, and in 29 crystals whose d ln m/d ln V was 1 or more, another meta-GGA found no magnetic order in half, and typically differed by a factor of two in the rest."}, "notes": ["The remaining notes are on the crystal's structure and ground state.", "r²SCAN can give a metal moments that are too large, or that the real one lacks, and can choose the wrong order."], "values": {"log_moment_slope_with_log_volume": -1.21, "hydrostatic_bulk_modulus_GPa": 123}, "structure": {"cell": {"a": 3.243, "c": 5.351}, "sites": [["Sc", "1a", 0, 0, 0], ["Zr", "1b", "1/3", "2/3", 0.4634], ["N", "1c", "2/3", "1/3", 0.2241]], "relaxed_in": "r²SCAN", "starting_structure": "a calculated one from the Alexandria database"}, "ground_state": {"method": "r²SCAN", "program": "dft", "energy_above_hull_meV_per_atom": 101, "magnetic_order": "ferromagnetic", "kind_of_order_is_decided_in_this_method": false}, "notes_on_the_results": {"notes": ["With 2% less and more volume (steps of 0.02 in ln V), and the shape and atoms relaxed, in the same magnetic order, the pressure changes by +2.56 and −2.37 GPa, which is a bulk modulus of 123 GPa. Each 1% of volume changes a by 0.31% and c by 0.38%.", "The integral of the spin density's size, which is 0.24 μB per atom, changes by +2.87% when squeezed and by −1.97% when stretched, so d ln m/d ln V is −1.21. The net moment changes by −0.008 and +0.003 μB per formula unit."]}, "run_times": {"this_property": ["r²SCAN relaxation in a fixed cell, 7 runs (3 atoms, 5,200 k-points, spin-polarised): from 18 s (1 step) to 44 s (3 steps) on 16 vCPUs, summing to 3.1 min."]}}